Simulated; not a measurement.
{"formula": "Sc5Ga3", "space_group": "P6_3/mcm", "property": "relaxed structure and ground state", "method": {"name": "PBE0", "program": "dft", "in_general": "The crystal is relaxed with density functional theory in a plane-wave PAW code, using PBE0, a hybrid functional with a quarter of exact exchange, with spin. DFT starts from a learned potential's guess (PET-MAD or PET-OMat) where that lies near the starting structure, and from the starting structure too where the guess goes far. A few collinear magnetic orders are tried wherever a moment survives, and the relaxation keeps the starting symmetry unless such an order lowers it. All this is at 0 K, for perfectly ordered crystals, without zero-point energy, spin–orbit coupling, a Hubbard U or long-range dispersion forces. Here r²SCAN relaxes each crystal first and searches its magnetic orders. PBE0 then relaxes it again on a coarser k-mesh, and its energy is corrected to the usual mesh by the change that r²SCAN shows between the two. In HSE06, where we tested it, that leaves an error of about 2 meV per atom in an insulator, and up to 20 in a metal. Where both functionals give a crystal no moments and a gap of over 0.15 eV, and r²SCAN shows that the coarser mesh displaces its structure, that is corrected in the same way."}, "notes": ["PBE0 began from r²SCAN's result, and ran on a coarser k-mesh. Its energy is corrected to the usual mesh by the change that r²SCAN shows between the two, which in a metal leaves it uncertain by 5 to 20 meV per atom."], "structure": {"cell": {"a": 8.084, "c": 5.973}, "sites": [["Sc", "4d", "1/3", "2/3", 0], ["Sc", "6g", 0.2476, 0, 0.25], ["Ga", "6g", 0.6052, 0, 0.25]], "relaxed_in": "PBE0", "starting_structure": "a calculated one from the Materials Project", "before_relaxation": {"space_group": "P6_3/mcm", "cell": {"a": 8.092, "c": 5.948}, "sites": [["Sc", "4d", "1/3", "2/3", 0], ["Sc", "6g", 0.2447, 0, 0.25], ["Ga", "6g", 0.603, 0, 0.25]]}}, "values": {"volume_Å3_per_atom": 21.13, "density_g_per_cm3": 4.26, "formation_energy_eV_per_atom": -0.582, "band_gap_eV": 0.0, "magnetic_order": "none"}, "notes_on_the_results": {"notes": ["Relaxed Sc₅Ga₃: space group P6_3/mcm, 16 atoms in the primitive cell, 21.13 Å³ per atom, 4.26 g/cm³", "Neighbours: Sc1 has 6 Ga at 2.90 Å and 8 Sc (2 at 2.99 and 6 at 3.44 Å). Sc2 has 5 Ga (2 at 2.79, 1 at 2.89 and 2 at 3.22 Å) and 10 Sc (4 at 3.44, 2 at 3.47 and 4 at 3.60 Å). Ga has 9 Sc at 2.79 to 3.22 Å. The shortest Ga–Ga distance is 3.44 Å.", "Formation energy: −0.582 eV per atom, from hcp Sc (space group P6_3/mmc, ferromagnetic in the lowest state that our search found in PBE0, unlike the real metal) and α-Ga (space group Cmce).", "Magnetism: no moments. No lower state with moments came from a search in r²SCAN.", "r²SCAN had relaxed the crystal to 21.00 Å³ per atom.", "Band gap (PBE0): none, so it is a metal."]}, "run_times": {"this_calculation": ["The learned potential PET-MAD, first guess at the structure, which DFT may not use (16 atoms): 12 s on 4 vCPUs (Intel Xeon).", "r²SCAN single point, 11 runs (16 atoms): from 7 s (45 k-points) to 52 s (150 k-points, spin-polarised, light settings) on 4 vCPUs (AMD EPYC), summing to 4.5 min.", "r²SCAN single point, 9 runs (spin-polarised, light settings): from 19 s (16 atoms, 150 k-points) to 81 s (32 atoms, 108 k-points) on 16 vCPUs (AMD EPYC), summing to 7.3 min.", "r²SCAN relaxation, 2 runs (16 atoms, 150 k-points, spin-polarised, 6 steps): 22 to 34 s each on 16 vCPUs (AMD EPYC).", "PBE0 relaxation (16 atoms, 45 k-points, 5 steps): 5.0 min on 16 vCPUs (AMD EPYC).", "Together these used 3.8 vCPU-hours."]}}